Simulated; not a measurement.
{"formula": "MgVBr4", "space_group": "P2/m", "property": "magnetic ground state among collinear orders", "method": {"name": "r²SCAN+U+rVV10 (U = 1 eV on V)", "program": "dft", "known_error": "On oxides and halides with a U in our tests, it told rightly whether a magnet has a net moment or is an antiferromagnet in 158 of 184, missed measured ordered moments by 0.3 μB on average, and gave an order to 10 of 11 that really have none. Its competing phases and elements may have used any of our builds. Put on one zero, their energies agreed within 0.13 meV per atom in nine of ten, but about one magnetic run in fifty ended in another state."}, "notes": ["The moments are spins alone, and a site's is that within a sphere whose radius is about 0.4 of its atom's shortest bond.", "In our tests on five chlorides and bromides, the gap in r²SCAN with a U was up to 1.5 eV too narrow."], "caution": "Some of these results are doubtful; see the notes after them.", "values": {"magnetic_order": "antiferromagnetic", "kind_of_order_is_decided_in_this_method": true, "net_moment_μB_per_formula_unit": 0.0, "site_moments_μB": {"V": [2.58, -2.58]}, "list_of_orders": [{"order": "the ground state's order (spins opposed in all of the V–V pairs at 3.82 Å, all at 6.22 Å and none at 6.59 Å)", "energy_meV_per_magnetic_atom": -5.9}, {"order": "spins opposed in all of the V–V pairs at 3.82 Å, none at 6.22 Å and none at 6.59 Å", "energy_meV_per_magnetic_atom": -5.7}, {"order": "spins opposed in all of the V–V pairs at 3.82 Å, all at 6.22 Å and half at 6.59 Å", "energy_meV_per_magnetic_atom": -5.6}, {"order": "spins opposed in all of the V–V pairs at 3.82 Å, half at 6.22 Å and half at 6.59 Å", "energy_meV_per_magnetic_atom": -5.5}, {"order": "parallel spins", "energy_meV_per_magnetic_atom": 0}]}, "structure": {"cell": {"a": 6.603, "b": 3.796, "c": 6.233, "beta": 89.84}, "sites": [["Mg", "1a", 0, 0, 0], ["V", "1e", 0.5, 0.5, 0], ["Br", "2m", 0.3347, 0, 0.76], ["Br", "2n", 0.1683, 0.5, 0.2406]], "relaxed_in": "r²SCAN+U+rVV10 (U = 1 eV on V)", "starting_structure": "a calculated one from the Alexandria database"}, "ground_state": {"method": "r²SCAN+U+rVV10", "program": "dft", "energy_above_hull_meV_per_atom": 0}, "notes_on_the_results": {"notes": ["By their coarse meshes of k-points, the list's energies can be several meV off.", "Spins are opposed in all of the V–V pairs at 3.80 Å. The spins form alternating (011) layers, 3.2 Å apart.", "This is the lowest state found from 16 collinear starts. The list's distances and energies, per V, are from rougher runs with fewer k-points, on the structure relaxed from parallel spins. With the two compared states relaxed and with the full k-points, this state lies 7.5 meV per V below parallel spins. The list leaves out further states, from −5.3 up."]}}